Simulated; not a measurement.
{"formula": "Sc2AuGa2", "space_group": "P4/mbm", "property": "orbital make-up of the electronic states", "method": {"name": "r²SCAN, with Löwdin's projections of the states", "program": "our DFT code", "known_error": "In our tests on 61 crystals, our DFT code and VASP agreed within 0.05 eV on a centre and 1 point on a share nine times in ten, but another choice of orbitals often changes a share by 10 to 60% of itself, and typically moves a centre by 0.1 eV, or by 0.3 for an early metal's d and 0.7 for a metal's p."}, "notes": ["Our DFT code projects the states on free atoms' orbitals, made orthogonal by Löwdin's method, and our own script averages over energy, so counts and shares are approximate.", "A shell's centre is the mean energy of the middle 80% of its filled states, over all its element's atoms, and its marks are the means around their 10% and 90% points. Its count includes its share of the bonds, so a formally empty shell has one too.", "Energies are from the Fermi level, and states are counted down to −12 eV, or −17 for Sc 3d, Ga 4s and Ga 4p. A shell may have gaps between its marks, so its centre is a mean and needn't be a level. Weight in a distant band can pull a mark far out, and the centre too.", "Densities of states are of both spins, and are converged to about 5%, except beside narrow peaks and in dips. Those at the Fermi level are averaged over about 0.1 eV, so beside a steep edge they take in its tail.", "The rest of the states lies in shells that aren't named, such as most elements' outer s, or in no orbital, as between the atoms. Most metals' empty p shells aren't projected on, so their neighbours' counts and shares take in part of that weight.", "The d shell of Sc is wide enough to take in part of the neighbours' states, so its weight in the filled states and at the Fermi level can be too high.", "These states are calculated without spin–orbit coupling, which would split Au 5d."], "values": {"filled_shells": {"Sc 3d": {"electrons_per_atom": 1.8, "centre_eV": -1.62, "lower_mark_eV": -5.8, "upper_mark_eV": -0.2}, "Au 5d": {"electrons_per_atom": 9.5, "centre_eV": -5.18, "lower_mark_eV": -6.2, "upper_mark_eV": -4.1}, "Ga 4s": {"electrons_per_atom": 1.2, "centre_eV": -6.89, "lower_mark_eV": -9.2, "upper_mark_eV": -2.7}, "Ga 4p": {"electrons_per_atom": 2.6, "centre_eV": -2.78, "lower_mark_eV": -6.8, "upper_mark_eV": -0.8}}, "states_at_the_fermi_level_per_eV_per_atom": 0.5, "mean_states_per_eV_per_atom_in_ranges_from_the_fermi_level": {"−1.5 to 0 eV": 0.62, "−0.3 to 0 eV": 0.55, "0 to 0.3 eV": 0.5, "0 to 1.5 eV": 0.49}, "shares_at_the_fermi_level_percent": {"Sc 3d": 67, "Ga 4p": 16, "Au 5d": 4, "Ga 4s": 2, "the rest": 11}, "states_at_the_fermi_level_per_eV_per_atom_of_its_element": {"Sc 3d": 0.85, "Au 5d": 0.1, "Ga 4s": 0.025, "Ga 4p": 0.21}}, "structure": {"cell": {"a": 6.65, "c": 4.182}, "sites": [["Sc", "4g", 0.169, 0.669, 0], ["Au", "2b", 0, 0, 0.5], ["Ga", "4h", 0.3672, 0.8672, 0.5]], "relaxed_in": "r²SCAN", "starting_structure": "a calculated one from the Open Quantum Materials Database"}, "ground_state": {"method": "r²SCAN", "program": "our DFT code", "energy_above_hull_meV_per_atom": 2, "magnetic_order": "none"}, "notes_on_the_results": {"notes": ["Within 1.5 eV of the Fermi level the density of states, per eV and atom and averaged over about 0.1 eV, is highest (0.81) at −1.10 eV. Within 1.5 eV of the Fermi level it is lowest (0.42) at +0.30 eV."]}, "run_times": {"this_property": ["Our DFT code, r²SCAN single point with density of states (10 atoms, 324 k-points, 1,600-point k-mesh for the density of states): 18 s on 16 vCPUs (AMD EPYC)."]}}